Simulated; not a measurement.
{"material": "amorphous Al₇₅P₂₅ oxide", "nominal_atomic_percent": {"Al": 27.27, "O": 63.64, "P": 9.09}, "how_its_cells_were_made": "The learned potential PET-MAD-S 1.6 cooled 6 melts of about 99 atoms (starting temperature 3500 to 4200 K) at 77 to 93 K/ps, with its pressure corrected to DFT's, to 45% of their starting temperature, and then to 300 K in a few ps. VASP, in r²SCAN+rVV10 without spin, then relaxed each glass's atoms and volume at 0 K. Springs kept the hot anions from pairing. So fast a quench leaves more disorder than a real glass has, and the composition may really crystallise or unmix.", "cell": "Number 3 of 6. One cell's values scatter about the glass's.", "atoms_in_the_cell": {"Al": 27, "O": 63, "P": 9}, "structure": {"method": "A learned potential's quench, last relaxed in r²SCAN+rVV10 by our DFT code.", "cubic_cell_side_angstrom": 10.358, "positions_angstrom": {"Al": [[9.99, 2.13, 3.23], [2.15, 6.49, 3.36], [9.24, 9.52, 6.33], [7.24, 7.81, 5.38], [8.3, 8.95, 1.16], [2.58, 5.66, 7.88], [8.79, 2.86, 0.27], [6.0, 1.05, 1.14], [0.14, 5.62, 9.79], [2.86, 1.45, 0.23], [9.12, 5.13, 4.42], [7.11, 4.8, 9.19], [7.23, 0.15, 3.73], [0.55, 8.29, 1.41], [4.97, 1.93, 6.42], [9.89, 7.74, 4.03], [5.32, 7.34, 7.94], [8.7, 1.77, 8.04], [0.03, 5.1, 2.07], [4.34, 6.77, 5.5], [2.92, 9.65, 2.0], [4.06, 1.47, 3.48], [5.86, 3.65, 1.92], [0.23, 0.74, 0.33], [1.52, 10.03, 4.67], [1.36, 0.1, 7.87], [1.96, 2.02, 5.43]], "O": [[9.7, 1.78, 1.58], [7.0, 2.69, 0.88], [5.07, 3.32, 7.45], [2.28, 8.47, 0.47], [10.1, 3.85, 3.44], [2.15, 3.04, 0.75], [4.22, 4.19, 1.52], [6.23, 8.06, 3.91], [3.5, 5.99, 4.26], [7.92, 8.54, 9.69], [1.59, 5.61, 6.45], [7.91, 9.55, 5.12], [1.73, 8.23, 2.85], [8.68, 5.63, 2.58], [3.74, 2.07, 5.22], [1.97, 5.05, 2.17], [3.08, 4.19, 8.63], [7.65, 5.36, 0.38], [2.9, 0.08, 3.65], [9.38, 6.63, 8.86], [9.42, 1.56, 9.6], [3.9, 6.51, 7.19], [5.42, 10.35, 3.99], [4.33, 8.6, 2.45], [8.07, 3.42, 8.83], [7.67, 4.0, 4.7], [1.67, 1.0, 9.32], [7.25, 10.27, 1.95], [1.9, 6.59, 9.23], [6.0, 0.25, 9.87], [9.61, 4.85, 6.13], [0.49, 4.55, 8.34], [8.39, 8.16, 7.19], [4.14, 7.75, 9.36], [4.85, 0.67, 7.6], [7.27, 7.49, 1.58], [0.72, 1.29, 4.31], [2.83, 2.85, 3.12], [9.46, 8.56, 2.57], [6.95, 6.53, 8.51], [9.96, 4.25, 0.51], [5.97, 6.97, 6.2], [9.96, 9.43, 0.41], [2.01, 0.41, 6.26], [4.04, 8.49, 5.01], [0.43, 6.23, 3.78], [1.69, 0.43, 1.35], [5.57, 2.15, 2.77], [6.3, 5.28, 2.44], [5.39, 4.6, 9.46], [8.57, 6.86, 4.81], [4.14, 0.68, 1.35], [2.08, 8.87, 8.32], [9.98, 0.24, 7.45], [5.97, 8.95, 7.94], [7.34, 0.64, 7.81], [4.27, 2.32, 9.69], [8.74, 2.35, 6.34], [0.27, 6.59, 0.96], [0.2, 8.93, 5.2], [8.3, 1.66, 3.98], [1.15, 3.17, 6.4], [6.43, 1.94, 5.47]], "P": [[7.44, 6.01, 1.74], [4.93, 8.85, 3.81], [2.65, 7.98, 9.43], [6.04, 0.05, 8.37], [4.44, 3.56, 8.84], [0.55, 4.53, 6.81], [8.21, 7.54, 8.62], [7.78, 2.58, 5.2], [2.82, 3.76, 1.9]]}}, "density": {"method": "The volume that VASP's r²SCAN+rVV10 gave after the learned potential's quench.", "known_error": "It was 4% from the measured density (root mean square) in 45 oxide glasses and dense films.", "g_per_cm3": 3.01}, "thermal_conductivity": {"method": "Calculated by the harmonic theory of Allen and Feldman, in r²SCAN+rVV10 without spin, by our plane-wave PAW DFT code. That relaxed the cell's atoms again at its volume, to 0.003 eV/Å, and found its force constants by perturbation theory, at 500 eV and Γ. They were interpolated to 4×4×4 wavevectors, with the long-ranged forces of the Born charges. A mode's diffusivity sums its couplings to the others by the heat flux, and we gave that sum's delta function a Gaussian's standard deviation of 1.6 meV, which is four spacings of the lower half of the modes. The modes have Bose–Einstein statistics, and the structure is frozen at every temperature. Anharmonicity, the long free paths of sound waves, any electrons' heat and a film's interfaces are left out.", "known_error": "It usually reads low, and it failed its check on films. For about 55 bulk oxide glasses at room temperature, it gave a median 0.8 of the measured value, and 0.65 to 1.1 for eight in ten. About a quarter of those were measured as diffusivities, which we multiplied by our own heat capacities. For 19 oxide and nitride films the median was 0.8 too, but that range was 0.5 to 1.6, and it predicted the changes between one laboratory's films no better than assuming none. In–Zn and In–Ga–Zn oxides read 0.45 to 0.75, and no oxide of Hf or Zr could be checked. Other temperatures are nearly unchecked, and the cold values can be much lower still, as Si₃N₄'s was at 100 K.", "at_300_k_w_per_m_k": 1.21, "along_x_y_and_z_at_300_k_w_per_m_k": [1.21, 1.18, 1.23], "by_temperature_w_per_m_k": {"100 K": 0.491, "150 K": 0.753, "200 K": 0.952, "250 K": 1.1, "300 K": 1.21, "400 K": 1.35, "500 K": 1.43, "600 K": 1.48}}, "dielectric_response": {"method": "Perturbation theory in r²SCAN+rVV10 by our DFT code, on a shifted 2×2×2 mesh, with the ions' part from the harmonic modes at Γ. One soft mode can dominate that part in a cell.", "known_error": "These weren't themselves checked against measurements. In 356 oxide cells both constants were a median 2% above those of a method in VASP, whose static constant erred by about 25% against measured oxides. That one was 1.6 to 1.8 times too high for five of nine films with much La or Zr, and only 0.4 to 0.6 of the four highest measured constants, those of Nb₂O₅, SrTa₂O₆, LaLuO₃ and a bismuth borate.", "electronic_dielectric_constant": 2.64, "static_dielectric_constant": 7.31, "mean_born_charges_e": {"Al": 2.85, "O": -1.72, "P": 3.52}}, "run_times": ["r²SCAN+rVV10 relaxation, perturbation theory with a field and Allen–Feldman sums in our DFT code (99 atoms): 312 s on 16 vCPUs (AMD EPYC)."]}